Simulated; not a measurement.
{"formula": "C2H8FN4O4P", "space_group": "Cc", "property": "electric field gradients and quadrupole couplings", "method": {"name": "r²SCAN+rVV10", "program": "dft", "known_error": "In our tests on 74 crystals, 83 quadrupole couplings of various elements lay typically 10% from the measured ones, and within 25% four times in five, though small ones can be far off."}, "notes": ["The gradients are for atoms at rest. Vzz is the tensor's principal value of largest size. A coupling is the size of eQVzz/h, for the isotope's tabulated quadrupole moment Q (Stone, IAEA, INDC(NDS)-0833, 2021). A site's number counts its element's sites in the structure's order.", "Our tests had no ²H, and no ¹⁴N in a molecule. Where water or a CH₃, NH₃ or NH₄ group turns, a measured coupling is an average, and can be far smaller.", "The remaining notes are on the crystal's structure and ground state.", "In a crystal of molecules, the gap in r²SCAN+rVV10 was typically 35 to 45% narrower than by G₀W₀ in our tests."], "caution": "Some of these results are doubtful; see the notes after them.", "values": {"sites": {"C1": {"Vzz_1e21_V_per_m2": 2.55, "asymmetry": 0.38}, "C2": {"Vzz_1e21_V_per_m2": 2.51, "asymmetry": 0.72}, "H1": {"Vzz_1e21_V_per_m2": 2.54, "asymmetry": 0.29, "isotope": "2H", "quadrupole_coupling_size_MHz": 0.176, "highest_NQR_line_MHz": 0.145}, "H2": {"Vzz_1e21_V_per_m2": 3.29, "asymmetry": 0.19, "isotope": "2H", "quadrupole_coupling_size_MHz": 0.228, "highest_NQR_line_MHz": 0.181}, "H3": {"Vzz_1e21_V_per_m2": 3.35, "asymmetry": 0.18, "isotope": "2H", "quadrupole_coupling_size_MHz": 0.232, "highest_NQR_line_MHz": 0.184}, "H4": {"Vzz_1e21_V_per_m2": 3.32, "asymmetry": 0.15, "isotope": "2H", "quadrupole_coupling_size_MHz": 0.229, "highest_NQR_line_MHz": 0.181}, "H5": {"Vzz_1e21_V_per_m2": 3.36, "asymmetry": 0.15, "isotope": "2H", "quadrupole_coupling_size_MHz": 0.232, "highest_NQR_line_MHz": 0.182}, "H6": {"Vzz_1e21_V_per_m2": 3.4, "asymmetry": 0.2, "isotope": "2H", "quadrupole_coupling_size_MHz": 0.235, "highest_NQR_line_MHz": 0.188}, "H7": {"Vzz_1e21_V_per_m2": 3.45, "asymmetry": 0.18, "isotope": "2H", "quadrupole_coupling_size_MHz": 0.238, "highest_NQR_line_MHz": 0.19}, "H8": {"Vzz_1e21_V_per_m2": 2.26, "asymmetry": 0.11, "isotope": "2H", "quadrupole_coupling_size_MHz": 0.156, "highest_NQR_line_MHz": 0.121}, "P": {"Vzz_1e21_V_per_m2": 7.02, "asymmetry": 0.87}, "O1": {"Vzz_1e21_V_per_m2": 8.98, "asymmetry": 0.12, "isotope": "17O", "quadrupole_coupling_size_MHz": 5.56, "highest_NQR_line_MHz": 1.66}, "O2": {"Vzz_1e21_V_per_m2": -12.5, "asymmetry": 0.74, "isotope": "17O", "quadrupole_coupling_size_MHz": 7.76, "highest_NQR_line_MHz": 2.14}, "O3": {"Vzz_1e21_V_per_m2": 7.69, "asymmetry": 0.22, "isotope": "17O", "quadrupole_coupling_size_MHz": 4.76, "highest_NQR_line_MHz": 1.41}, "O4": {"Vzz_1e21_V_per_m2": 11.2, "asymmetry": 0.75, "isotope": "17O", "quadrupole_coupling_size_MHz": 6.94, "highest_NQR_line_MHz": 1.91}, "N1": {"Vzz_1e21_V_per_m2": -7.38, "asymmetry": 0.42, "Vzz_axis": "at 88° to the line to its nearest atom, an H", "isotope": "14N", "quadrupole_coupling_size_MHz": 3.65, "highest_NQR_line_MHz": 3.12}, "N2": {"Vzz_1e21_V_per_m2": -7.88, "asymmetry": 0.29, "Vzz_axis": "at 89° to the line to its nearest atom, an H", "isotope": "14N", "quadrupole_coupling_size_MHz": 3.9, "highest_NQR_line_MHz": 3.21}, "N3": {"Vzz_1e21_V_per_m2": -7.58, "asymmetry": 0.45, "Vzz_axis": "at 89° to the line to its nearest atom, an H", "isotope": "14N", "quadrupole_coupling_size_MHz": 3.75, "highest_NQR_line_MHz": 3.23}, "N4": {"Vzz_1e21_V_per_m2": -7.85, "asymmetry": 0.51, "Vzz_axis": "at 87° to the line to its nearest atom, an H", "isotope": "14N", "quadrupole_coupling_size_MHz": 3.88, "highest_NQR_line_MHz": 3.4}, "F": {"Vzz_1e21_V_per_m2": 16.6, "asymmetry": 0.06}}}, "structure": {"cell": {"a": 6.613, "b": 6.873, "c": 15.963, "beta": 98.7}, "sites": [["C", "4a", 0, 0.0337, 0], ["C", "4a", 0.2485, 0.4425, 0.0896], ["H", "4a", 0.068, 0.0844, 0.6174], ["H", "4a", 0.0854, 0.3317, 0.1736], ["H", "4a", 0.2443, 0.0647, 0.9372], ["H", "4a", 0.2128, 0.4055, 0.446], ["H", "4a", 0.3068, 0.0113, 0.5401], ["H", "4a", 0.3514, 0.2934, 0.2007], ["H", "4a", 0.4092, 0.3526, 0.3842], ["H", "4a", 0.4786, 0.043, 0.3213], ["P", "4a", 0.289, 0.2106, 0.7728], ["O", "4a", 0.0919, 0.2797, 0.7979], ["O", "4a", 0.1003, 0.4943, 0.5407], ["O", "4a", 0.2916, 0.1417, 0.6845], ["O", "4a", 0.3898, 0.0625, 0.8417], ["N", "4a", 0.1963, 0.0342, 0.9931], ["N", "4a", 0.2302, 0.3457, 0.1605], ["N", "4a", 0.3616, 0.4031, 0.4375], ["N", "4a", 0.4479, 0.4656, 0.0736], ["F", "4a", 0.4479, 0.3832, 0.7876]], "relaxed_in": "r²SCAN+rVV10", "starting_structure": "a measured one from the Crystallography Open Database"}, "ground_state": {"method": "r²SCAN+rVV10", "program": "dft", "energy_above_hull_meV_per_atom": 28, "magnetic_order": "none"}, "notes_on_the_results": {"notes": ["By Löwdin's projections, N2's p orbital along the axis of Vzz holds 1.67 electrons, and the two across it 1.29 each on average; N3's p orbital along the axis of Vzz holds 1.65 electrons, and the two across it 1.29 each on average; N4's p orbital along the axis of Vzz holds 1.61 electrons, and the two across it 1.25 each on average. These counts move charge from anions to cations, so they compare only between sites with like neighbours, and to about 0.03 electron. In our tests such counts followed large changes of a gradient, but not always those of about 10%.", "Where the asymmetry is near 1, Vzz's sign and axis say little."]}, "run_times": {"this_property": ["r²SCAN+rVV10 single point with electric field gradients (40 atoms, 120 k-points): 19 s on 16 vCPUs (AMD EPYC).", "r²SCAN+rVV10 single point (40 atoms, 120 k-points): 28 s on 16 vCPUs (AMD EPYC).", "Together these used 13 vCPU-minutes."]}}